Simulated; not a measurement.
{"material": "amorphous Si₄₀Y₄₀La₂₀ oxynitride with 19% N", "family": "silicate, aluminate and oxynitride glasses", "design": {"Al": 0, "Mg": 0, "Sr": 0, "La": 20, "Y": 40, "Sc": 0, "Ta": 0, "Ti": 0, "nitrogen": 19}, "nominal_atomic_percent": {"Si": 15.67, "Y": 15.67, "La": 7.83, "O": 49.27, "N": 11.56}, "method": "A learned potential (a NEP fitted to r²SCAN) cooled 16 melts of about 401 atoms from 3737 K at 7 K/ps in LAMMPS. Anions were kept from pairing in the melts, and any percentage of N in the name is of the anions. The densities and neighbours are the potential's, at 300 K, over the 16 that stayed amorphous. The mean coordination counts the anions around a cation, which lie within 3.2 Å of La, 2.1 Å of Si and 3 Å of Y, or 0.1 Å more for nitrogen. The neighbours are counted in the same way. The rest are means over small cells, which the potential quenched faster. r²SCAN in the DFT code relaxed the atoms without spin, in a cell whose volume the potential had set, and HSE06 was run on the result. A gap lies between a cell's highest filled and lowest empty levels at Γ, so tail and defect states count. The formation energy is from the elements' crystals and O₂ and N₂ molecules, with no correction. The quench is many orders of magnitude faster than any real melt's, and the glass has no hydrogen or pores, so a deposited film may be denser or lighter. This composition may crystallise, unmix or lose nitrogen when it is really melted.", "check_against_measurements": {"summary": "This method's density was compared with 56 measurements on bulk silicate, aluminate and oxynitride glasses, of which 23 were new after the potential's last refit. It was 4% low on average and 11% low at worst, in the only glass with Ta, and a change between two glasses was off by 3.7% (root mean square). Only one glass had Ti, and every one with nitrogen also had Mg, Sr, Sc, Y or La. The number density is the same quantity over the known mean mass, so it has the same errors. No deposited film was compared, and nor was any gap, formation energy or coordination number.", "properties": {"density": {"bar": "met", "least_change_taken_as_resolved": "8%"}, "number density": {"bar": "met", "least_change_taken_as_resolved": "8%"}}}, "density_g_per_cm3": {"mean": 4.598, "standard_error": 0.01}, "atoms_per_nm3": {"mean": 71.514, "standard_error": 0.155}, "mean_coordination": {"mean": 5.675, "standard_error": 0.015}, "formation_energy_ev_per_atom": {"mean": -3.075, "standard_error": 0.009}, "r2scan_gap_ev": {"mean": 3.495, "standard_error": 0.229}, "hse06_gap_ev": {"mean": 4.384, "standard_error": 0.24}, "each_glass_density_g_per_cm3": [4.591, 4.599, 4.524, 4.57, 4.579, 4.579, 4.63, 4.593, 4.617, 4.62, 4.58, 4.666, 4.665, 4.566, 4.553, 4.638], "neighbours": {"La": {"O": {"number": 6.141, "distance_angstrom": 2.576}, "N": {"number": 1.141, "distance_angstrom": 2.723}}, "Si": {"O": {"number": 2.652, "distance_angstrom": 1.653}, "N": {"number": 1.349, "distance_angstrom": 1.712}}, "Y": {"O": {"number": 5.5, "distance_angstrom": 2.363}, "N": {"number": 1.046, "distance_angstrom": 2.486}}}, "small_cells": {"asked": 6, "relaxed": 6, "with_hse06": 6, "whose_relaxation_ended_early": 0, "with_crystalline_order": 0}, "run_times": ["a learned potential's quench at 7 K/ps in LAMMPS, 4 melts to a run, 4 runs (401 to 403 atoms): 4,401 to 4,454 s each on 4 vCPUs (AMD EPYC).", "a learned potential's quench of 6 small cells in LAMMPS (79 atoms): 160 s on 4 vCPUs (Intel Xeon).", "r²SCAN relaxation, 6 runs (79 to 82 atoms): 29 to 52 s each on 16 vCPUs (AMD EPYC).", "r²SCAN single point, 6 runs (79 to 82 atoms): 8 to 13 s each on 16 vCPUs (AMD EPYC, Intel Xeon).", "HSE06 single point, 6 runs (79 to 82 atoms): 15 to 26 s each on 16 vCPUs (AMD EPYC)."]}